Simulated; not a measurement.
{"material": "amorphous Y₆₉Si₁₈La₁₃ oxynitride with 25% N", "family": "amorphous high-κ oxides", "design": {"base": "Y", "second": "Si", "second_percent": 18, "third": "La", "third_percent": 13, "fourth": null, "fourth_percent": 0, "nitrogen": 25}, "nominal_atomic_percent": {"La": 5.39, "N": 14.64, "O": 43.92, "Si": 7.46, "Y": 28.59}, "method": "The learned potential PET-MAD-S 1.6 cooled 6 melts of about 101 atoms (starting temperature 3300 to 4100 K) at 81 to 220 K/ps, with its pressure corrected to DFT's, to 45% of their starting temperature, and then to 300 K in a few ps. r²SCAN+rVV10 then relaxed each glass's atoms and volume at 0 K. Springs kept the hot anions from pairing. So fast a quench leaves more disorder than a real glass has, and the composition may really crystallise or unmix. VASP then calculated the cells in r²SCAN+rVV10 at one k-point, without spin. A cell counts as relaxed if no force is over 0.15 eV/Å. A learned potential proposes how the ions follow a strain or a field, and directions in which it slides are pinned. That can leave one cell's modulus a fifth too high. The moduli are Voigt's averages, an upper bound. Neighbours are counted within 1.32 times the cation's usual distance to its three nearest anions, and their means are over the cations. The mean bond length averages each kind of bond's median. The formation energy is from the elements' crystals and molecules, whose runs had their own cutoff and k-meshes, with no correction. The electrons' responses are plain r²SCAN's. The spectrum is of independent electrons on a finer mesh, with the empty bands raised by HSE06's shift. Tauc's line is fitted where α is 30,000 to 200,000 per cm, and no gap is given where it ends well below the cells' lowest transitions. The index is at 633 nm, from ε∞ in a finite field, with that spectrum's dispersion.", "check_against_measurements": {"summary": "Against measurements on dense films and bulk glasses of oxides and oxynitrides, this method's mean error, and its root-mean-square error in a change, were: density 1% low and 5% (45 cases); Young's modulus 18% low and 21% (29 cases); index 1% high and 3% (34 cases); dielectric constant κ 3% low and 37% (76 cases); Tauc gap 13% low and 23% (31 cases, and 1 with no value). Over amorphous materials of all sorts, they were 1% high and 2% for 50 bond lengths, and 1% high and 13% for 53 coordination numbers. No formation energy or thermal conductivity was compared.", "properties": {"density": {"bar": "met", "least_change_taken_as_resolved": "12%"}, "Young's modulus": {"bar": "missed, with an error in a change of 21% (23% among films), against a bar of 11% and 64% for predicting no change", "least_change_taken_as_resolved": "26%"}, "refractive index": {"bar": "missed, with an error in a change of 4.1% among films, against a bar of 3.5% and 19% for predicting no change", "least_change_taken_as_resolved": "7%"}, "dielectric constant κ": {"bar": "missed, with an error in a change of 37% (45% among films), against a bar of 15% and 90% for predicting no change", "least_change_taken_as_resolved": "57%"}, "Tauc gap": {"bar": "missed, with an error in a change of 23%, against a bar of 9% and 39% for predicting no change", "least_change_taken_as_resolved": "26%"}, "mean bond length": {"bar": "missed, with an error in a change of 2.7% among films, against a bar of 2% and 22% for predicting no change", "least_change_taken_as_resolved": "4%"}, "mean coordination number": {"bar": "missed, with an error in a change of 13% (15% among films), against a bar of 10% and 69% for predicting no change", "least_change_taken_as_resolved": "17%"}}}, "density_g_per_cm3": {"mean": 5.006, "standard_error": 0.047, "cells": 6}, "youngs_modulus_gpa": {"mean": 100.634, "standard_error": 3.666, "cells": 6}, "refractive_index": {"mean": 2.102, "standard_error": 0.01, "cells": 4}, "static_dielectric_constant": {"mean": 20.213, "standard_error": 0.286, "cells": 4}, "tauc_gap_ev": {"mean": 3.77, "standard_error": 0.059, "cells": 4}, "mean_coordination": {"mean": 5.694, "standard_error": 0.05, "cells": 6}, "mean_bond_length_angstrom": {"mean": 2.26, "standard_error": 0.006, "cells": 6}, "formation_energy_ev_per_atom": {"mean": -3.116, "standard_error": 0.008, "cells": 6}, "reuss_lower_bound_on_youngs_modulus_gpa": 86.182, "neighbours": {"La": {"N": {"number": 1.485, "median_distance_angstrom": 2.512}, "O": {"number": 4.939, "median_distance_angstrom": 2.494}}, "N": {"La": {"number": 0.551, "median_distance_angstrom": 2.512}, "Si": {"number": 0.843, "median_distance_angstrom": 1.714}, "Y": {"number": 2.865, "median_distance_angstrom": 2.331}}, "O": {"La": {"number": 0.61, "median_distance_angstrom": 2.494}, "Si": {"number": 0.393, "median_distance_angstrom": 1.662}, "Y": {"number": 2.951, "median_distance_angstrom": 2.304}}, "Si": {"N": {"number": 1.667, "median_distance_angstrom": 1.714}, "O": {"number": 2.333, "median_distance_angstrom": 1.662}}, "Y": {"N": {"number": 1.466, "median_distance_angstrom": 2.331}, "O": {"number": 4.529, "median_distance_angstrom": 2.304}}}, "spectrum": {"note": "Near and below the gap it includes the defect states that so fast a quench leaves.", "photon_energy_ev": [2.8, 3.3, 3.8, 4.3, 4.8, 5.3, 5.8, 6.3, 6.8], "epsilon_2": [0.0, 0.0, 0.052, 0.275, 0.967, 1.753, 2.465, 2.981, 3.566]}, "notes_on_the_results": {"remarks": ["1 of the 6 melts showed Bragg peaks at first, and ended amorphous only when cooled again, faster.", "HSE06's highest filled and lowest empty levels at Γ, which may be a defect's, lie 3.43, 3.58, 4.06, 3.53 eV apart in the cells. It puts the six levels on each side of the gap 0.87 eV further apart, on average, than r²SCAN does.", "Tauc's line is fitted to the cells' mean r²SCAN spectrum of independent electrons, raised by that much, where α is 30,000 to 200,000 cm⁻¹. α first reaches 10,000 cm⁻¹ at 4.15 eV and 100,000 cm⁻¹ at 4.85 eV.", "The cells' own indices are 2.128, 2.094, 2.099, 2.084, and those cells' mean density is 5.033 g/cm³."]}, "run_times": ["melt and quench on the learned potential PET-MAD-S 1.6 (with VASP's single points, to correct its pressure), 6 runs (99 to 104 atoms): 4,924 to 7,216 s each on 4 vCPUs (AMD EPYC, Intel Xeon).", "r²SCAN+rVV10 relaxation in VASP, 6 runs (99 to 104 atoms): 311 to 2,035 s each on 16 vCPUs (AMD EPYC, Intel Xeon).", "r²SCAN response to a field in VASP, 4 runs (99 to 104 atoms): 1,614 to 3,369 s each on 16 vCPUs (AMD EPYC, Intel Xeon).", "r²SCAN+rVV10 force constants in VASP, 4 runs (99 to 104 atoms): 365 to 942 s each on 16 vCPUs (AMD EPYC, Intel Xeon).", "r²SCAN+rVV10 elastic constants in VASP, 6 runs (99 to 104 atoms): 781 to 1,503 s each on 16 vCPUs (AMD EPYC, Intel Xeon).", "HSE06 levels in VASP, 4 runs (99 to 104 atoms): 241 to 464 s each on 16 vCPUs (AMD EPYC, Intel Xeon).", "r²SCAN optical spectrum in VASP, 4 runs (99 to 104 atoms): 709 to 1,417 s each on 16 vCPUs (AMD EPYC, Intel Xeon)."]}